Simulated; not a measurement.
{"formula": "K3Tl2Br5", "space_group": "C2/m", "property": "refractive index and optical absorption", "method": {"name": "r²SCAN+rVV10 by independent particles, moved to HSE06's gap, without excitons, local fields, phonons or spin–orbit coupling", "program": "dft", "known_error": "In our tests on 54 crystals with direct gaps over 1.2 eV, it missed the refractive index measured below the gap by 3% on average, while Abbe numbers were about a quarter too high, and absorption near the edge was often only half the measured."}, "notes": ["If p, d or f levels of Tl form a band edge, spin–orbit coupling mixes them, which can shrink the spread between polarisations.", "The onsets share the error of HSE06's gap. In our tests on ten halides of Tl or Pb, HSE06 without spin–orbit coupling missed the measured gap by 0.3 eV on average, either way.", "In our tests on five halides of Tl or Pb, HSE06's gap with the coupling was 0.4 to 1.0 eV narrower than the measured one.", "Coordinates of k are in the reciprocal axes of the conventional cell.", "The remaining notes are on the crystal's structure and ground state.", "Without spin–orbit coupling, the gap in r²SCAN+rVV10 of a halide of Tl or Pb is typically about 10% too narrow.", "With spin–orbit coupling a gap in r²SCAN+rVV10 is usually too narrow, so it needn't be nearer the real one than the gap without."], "caution": "Some of these results are doubtful; see the notes after them.", "values": {"refractive_index_at_long_wavelengths": 1.84, "electronic_permittivity": 3.37, "refractive_index_at_589_nm": 1.89, "refractive_index_at_589_nm_by_polarisation": {"along b": 1.88, "at 10° from a": 1.89, "at 47° from c": 1.9}, "birefringence_at_long_wavelengths": 0.01, "birefringence_at_589_nm": 0.013, "abbe_number": 21, "onset_of_direct_absorption_at_1_per_μm_eV": 4.48, "onset_above_band_gap_eV": 0.02, "onset_of_direct_absorption_at_10_per_μm_eV": 4.89, "direct_absorption_at_589_nm_per_μm": 0, "efficiency_of_an_ideal_solar_cell_0.5_μm_thick_by_direct_absorption_percent": 0.0}, "structure": {"cell": {"a": 16.847, "b": 4.384, "c": 12.073, "beta": 126.97}, "sites": [["K", "2a", 0, 0, 0], ["K", "4i", 0.3887, 0, 0.6275], ["Tl", "4i", 0.1708, 0, 0.7703], ["Br", "2d", 0, 0.5, 0.5], ["Br", "4i", 0.2089, 0, 0.3005], ["Br", "4i", 0.3952, 0, 0.0795]], "relaxed_in": "r²SCAN+rVV10", "starting_structure": "a calculated one from the Alexandria database"}, "ground_state": {"method": "r²SCAN+rVV10", "program": "dft", "energy_above_hull_meV_per_atom": 72, "magnetic_order": "none"}, "notes_on_the_results": {"notes": ["Every transition is moved up by 0.54 eV, which makes the least direct gap 4.45 eV, as in HSE06. That is also its band gap.", "The transition across r²SCAN+rVV10's least direct gap, at the zone-boundary point k = (1, 0, 0), is allowed: its Kane energy 2|p|²/m is 1.68 eV, as a mean over polarisations.", "Some polarisation reaches 1 per μm at 4.45 eV, and at 4.85 eV all of them do, a spread of 0.40 eV. The first polarisation lies nearly perpendicular to the bc plane and the last along b, 90° apart.", "Up to 11 eV, the mean ε₂, smoothed by 0.1 eV, has peaks of 5.1 at 5.9 eV and 3.2 at 10.0 eV.", "Spin–orbit coupling, which is left out, narrows the least direct gap by 0.29 eV, and may move the onsets by as much."]}, "run_times": {"this_property": ["HSE06 single point with band energies (10 atoms, 24 k-points, bands at 4 k-points): 7 s on 16 vCPUs (AMD EPYC).", "r²SCAN+rVV10 single point with independent-particle optics (10 atoms, 54 k-points, 105 bands, k·p interpolation between the k-points): 24 s on 4 vCPUs (AMD EPYC).", "r²SCAN+rVV10 single point with independent-particle optics (10 atoms, 54 k-points, 1 k-point for the optics, 29 empty bands): 15 s on 4 vCPUs (AMD EPYC).", "Together these used 4.5 vCPU-minutes."]}}